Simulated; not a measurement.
{"fragment": "Ta(cyclo[CCHCHCHCH])Cp", "formula": "TaC10H9", "abbreviations": {"Cp": "cyclopentadienyl, C5H5"}, "face": "ε-TaN(10-11)", "about": "Part of a network of reactions for the thermal atomic layer deposition of TaN on itself. The slab was cut from the crystal at rev-vdW-DF2's lattice (a = 5.210, c = 2.913 Å), and is 9.2 Å thick, with its lowest 58% of atoms held and N outermost. In rev-vdW-DF2 it had the lowest surface energy of 12 endings with the film's own formula, of 4 low-index faces that aren't polar, each in its smallest cell. In rev-vdW-DF2's tests of this slab with Cl, CO and an adatom, a finer k-mesh than the energies' moved an energy of adsorption by up to 0.02 eV (0.7%), a wider cell (where the site was the same) by 0.006 eV (0.3%), and more held layers by 0.03 eV (1.1%), where the percentages are of those energies' mean size. Vibrations are taken on a rigid slab, so by the reduced mass the stretch of a bond to one of its N, other than H's, can be a quarter or more too low. The film is taken to be this form of the crystal, though it may grow in another, or be amorphous.", "method": "Plane-wave PAW DFT. rev-vdW-DF2 made the structures and vibrations, from starts that learned potentials proposed, and r²SCAN+rVV10, optB88-vdW and RPBE are single points on those structures. optB88-vdW is close kin to rev-vdW-DF2, so their agreement shows little, and RPBE has no dispersion, so it binds large fragments too weakly. A star marks what is adsorbed. Each fragment is alone in its cell on a clean face, where a film that grows is crowded and rough. Energies are electronic, with no zero-point energy unless they say so. The slab is Ta84N84, with its lowest 98 atoms held, in a cell of 1.96 nm² by 27.5 Å, with a dipole correction. Its k-mesh is 2×2 shifted for structures and 2×2 shifted for energies, which are extrapolated from a Gaussian smearing of 0.2 eV. Each energy had a search for lower electronic states. rev-vdW-DF2's also tested for a magnet, and the other methods have spin only where it found one. Free molecules and solids were relaxed in rev-vdW-DF2 too, in cells and meshes of their own, and each method has one cutoff for them and the slab. Atoms count as bonded within 1.22 times the sum of their covalent radii plus 0.1 Å, and hollows of different stacking aren't told apart. Wavenumbers are with the slab held still, so by the reduced mass the stretch of a bond to one of its atoms is too low, by up to about half where that atom is much the lighter.", "search": "The learned potential PET-MAD relaxed 112 starts, which were made by docking it at random sites. It then tried 96 changes to the lowest. Another learned potential relaxed 144 more starts. DFT relaxed 2 of the proposed structures.", "known_errors": ["Against 9 binding energies of H, O and small molecules on Ru, Rh and Ir, derived from measurements, the mean absolute error was 0.33 eV (29% of the mean size) in rev-vdW-DF2, 0.49 (43%) in r²SCAN+rVV10, 0.33 (29%) in optB88-vdW and 0.29 (25%) in RPBE. In rev-vdW-DF2, all of them were too strong. RPBE's error is mostly that of NH₃ and two alkanes, which it binds too weakly or not at all. In rev-vdW-DF2, 7 differences between them of over 0.2 eV (0.61 on average) were 25% off, and 100% had the right sign. So rev-vdW-DF2 missed our pass mark (0.2 eV and 25%, with differences under 50% off and 85% right in sign). Trends between faces are barely tested. No measured case had a halogen, a precursor or a large ligand, or was on Mo or a compound.", "In all 26 whole reactions that were checked against tabulated enthalpies (of metal halides, carbonyls and RuO₄), all four methods put the way from the gaseous precursor to the film too far uphill, by a mean 1.6 to 1.9 eV a molecule (47% to 57% of the mean size). Their spread doesn't show this error, and how it's shared among the steps is unknown.", "A random 75 early fragments were searched again, about three times as hard and from another seed. In rev-vdW-DF2 that found a state over 0.1 eV lower (3% of a mean formation energy) in 6 of them, by at most 0.8 eV. The larger ones among them had had about 50 to 65 starts on PET-MAD, where later ones have 112."], "first_starts_that_became_something_else_on_PET-MAD": {"TaH(cyclo[CCCHCHCH])(Cp)*": 6, "Ta([CH]1[CH][CH][C]([CH]2[CH][CH][CH][CH]2)[CH]1)*": 4, "TaH(cyclo[CCHCHCHCH])2*": 3, "Ta(cyclo[CCHCHCHCH])2* + H*": 2, "others": 3}, "formation_energy_eV": {"reaction": "Ta(solid) + 10 CH4(g) → Ta(cyclo[CCHCHCHCH])(Cp)* + 15.5 H2(g)", "rev-vdW-DF2": 7.53, "r²SCAN+rVV10": 8.6, "optB88-vdW": 7.51, "RPBE": 11.04, "range": "3.53 eV, 41% of their mean size (1.09 eV without RPBE)", "signs": "agree"}, "in_rev-vdW-DF2": {"bonded": "Ta to 2 N and 4 Ta; C to 1 Ta (×4); C to 2 Ta; C to 3 Ta; H to 1 Ta", "bonds_to_the_slab_Å": {"Ta1–N(s)": [2.05, 2.12], "Ta1–Ta(s)": [2.85, 2.88, 3.06, 3.5], "C6–Ta(s)": [2.72], "C12–Ta(s)": [2.29, 2.57], "C13–Ta(s)": [2.33], "C15–Ta(s)": [2.65], "C17–Ta(s)": [2.32], "C19–Ta(s)": [2.57, 2.58, 2.6], "H20–Ta(s)": [2.2]}, "own_bonds_Å": {"Ta1–C2": 2.43, "Ta1–C4": 2.35, "C2–C4": 1.42, "Ta1–C6": 2.32, "C4–C6": 1.46, "Ta1–C8": 2.41, "C6–C8": 1.45, "Ta1–C10": 2.43, "C2–C10": 1.43, "C8–C10": 1.42, "Ta1–C12": 2.28, "C12–C13": 1.47, "C13–C15": 1.4, "C15–C17": 1.44, "C12–C19": 1.53, "C17–C19": 1.47, "C19–H20": 1.14}, "bader_charge_e": -0.5, "bader_charges_e": {"Ta1": 1.57, "C2": -0.15, "C4": -0.17, "C6": -0.29, "C8": -0.17, "C10": -0.14, "C12": -0.65, "C13": -0.2, "C15": -0.11, "C17": -0.25, "C19": -0.38}, "work_function_eV": {"clean": 4.27, "with_it": 3.83}, "d_band_centre_of_the_bonded_atoms_when_clean_eV": 0.9, "largest_move_of_a_slab_atom_Å": 0.16, "wavenumbers_cm-1": "53 73 87 108 125 146 158 238 249 292 301 307 312 337 374 562 579 580 596 701 746 763 765 776 789 791 801 822 861 864 868 873 922 943 976 1017 1028 1049 1057 1073 1081 1091 1145 1217 1274 1288 1333 1349 1388 1399 1400 2461 2981 3040 3110 3130 3131 3139 3149 3154", "structure_Å": "Ta1 0.00 0.00 1.03; C2 0.71 -0.53 3.29; H3 0.63 -1.55 3.68; C4 1.79 0.01 2.55; H5 2.75 -0.47 2.34; C6 1.46 1.38 2.19; H7 2.20 2.13 1.89; C8 0.16 1.66 2.77; H9 -0.37 2.60 2.70; C10 -0.30 0.47 3.39; H11 -1.27 0.34 3.87; C12 -2.15 -0.75 0.93; C13 -3.33 -0.29 1.69; H14 -3.43 0.70 2.14; C15 -4.24 -1.34 1.84; H16 -5.19 -1.29 2.37; C17 -3.67 -2.55 1.32; H18 -3.94 -3.52 1.75; C19 -2.31 -2.27 0.83; H20 -1.50 -2.90 1.33; Ta(s) -1.47 -1.00 -1.24; Ta(s) -1.90 2.24 -0.88; Ta(s) 1.86 -1.48 -0.90; N(s) -0.41 0.85 -0.87; Ta(s) 1.55 1.84 -0.49; N(s) 0.12 -1.80 0.05; Ta(s) -4.19 -0.03 -0.46; Ta(s) -3.93 -3.42 -0.81; Ta(s) -0.60 -3.67 -0.52"}, "notes_on_the_results": {"doubts": ["It has a ring that lies on the slab, and holds its Ta by only one carbon, so it's well on the way to splitting."]}, "run_times": ["a search for a fragment's poses with the learned potential PET-MAD (188 atoms): 2,702 s on 16 vCPUs (Intel Xeon).", "relaxations with a learned potential, and not DFT (188 atoms): 39 s on one shared H100.", "rev-vdW-DF2 relaxation of a slab, 3 runs (168 to 188 atoms): 202 to 2,005 s each on 16 vCPUs (AMD EPYC, Intel Xeon).", "a run of the DFT code that needed more memory, 2 runs (168 to 188 atoms): 312 to 775 s each on 16 vCPUs (AMD EPYC, Intel Xeon).", "rev-vdW-DF2 single point on a slab, with a search for lower electronic states, 2 runs (168 to 188 atoms): 494 to 890 s each on 32 vCPUs (AMD EPYC).", "r²SCAN+rVV10 single point on a slab, with a search for lower electronic states, 2 runs (168 to 188 atoms): 589 to 1,000 s each on 16 vCPUs (AMD EPYC, Intel Xeon).", "optB88-vdW single point on a slab, with a search for lower electronic states, 2 runs (168 to 188 atoms): 414 to 496 s each on 16 vCPUs (Intel Xeon).", "RPBE single point on a slab, with a search for lower electronic states, 2 runs (168 to 188 atoms): 181 to 431 s each on 16 vCPUs (AMD EPYC, Intel Xeon).", "rev-vdW-DF2 single point on a slab, with a search for lower electronic states (168 atoms): 192 s on 16 vCPUs (AMD EPYC).", "rev-vdW-DF2 force constants of an adsorbate by finite differences in the DFT code, 4 runs (188 atoms): 2,944 to 17,422 s each on 16 vCPUs (AMD EPYC, Intel Xeon)."]}